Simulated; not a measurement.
{"formula": "Ho2Co12P7", "space_group": "P-6", "property": "magnetic ground state among collinear orders", "method": {"name": "r²SCAN", "program": "our DFT code", "known_error": "On metals of V to Ni other than oxides and halides in our tests, it told rightly whether a magnet has a net moment or is an antiferromagnet in 82 of 96, made strong magnets' net moments 14% too large on average, and gave moments to 13 of 22 that have no magnetic order. Its competing phases and elements may have used any of our builds. Put on one zero, their energies agreed within 0.13 meV per atom in nine of ten, but about one magnetic run in fifty ended in another state."}, "notes": ["The moments are spins alone, and a site's is that within a sphere whose radius is about 0.4 of its atom's shortest bond.", "A label such as Co1 counts that element's sites, in the structure's order.", "The polarisation is averaged over about 0.1 eV.", "Moments that are too large can reverse the polarisation's sign, as they do in iron.", "Ho is calculated as trivalent, with its 4f electrons held in the core, so their moment and levels are left out. Its PAW file is pslibrary's, regenerated with an added f projector that was set by agreement with VASP.", "r²SCAN puts the magnetic metals Cr, Fe and Co too low in energy beside many of their compounds, so one that has been made can seem unstable, most of all where that element is among its competing phases.", "In our tests r²SCAN made most magnetic metals' net moments too large, a few by over half. A weak moment can be several times too large, and even a large one may not be real."], "caution": "Some of these results are doubtful; see the notes after them.", "values": {"magnetic_order_without_4f_moments": "ferromagnetic", "kind_of_order_is_decided_in_this_method": true, "net_moment_without_4f_moments_μB_per_formula_unit": 6.91, "magnetisation_without_4f_moments_T": 0.33, "site_moments_without_4f_moments_μB": {"Co1": 0.63, "Co2": 0.36, "Co3": 0.3, "Co4": 1.29, "P1": -0.03}, "spin_polarisation_at_fermi_level_percent_without_4f_moments": 19, "list_of_orders": [{"order": "parallel spins", "energy_meV_per_magnetic_atom": 0}, {"order": "spins opposed in none of the Co1–Co3 pairs at 2.61 Å, none of the Co4–Co4 pairs at 3.01 Å, none at 3.58 Å and 2/3 of the Co1–Co1 pairs at 3.95 Å (0.4 to 1.3 μB on only 7/9 of the Co)", "energy_meV_per_magnetic_atom": 14.9}, {"order": "spins opposed in none of the Co1–Co3 pairs at 2.61 Å, 2/3 of the Co4–Co4 pairs at 3.01 Å, none at 3.58 Å and 2/3 of the Co1–Co1 pairs at 3.95 Å (0.3 to 1.3 μB on only 7/9 of the Co)", "energy_meV_per_magnetic_atom": 34}]}, "structure": {"cell": {"a": 8.905, "c": 3.584}, "sites": [["Ho", "1a", 0, 0, 0], ["Ho", "1d", "1/3", "2/3", 0.5], ["Co", "3j", 0.0986, 0.3931, 0], ["Co", "3j", 0.3937, 0.2143, 0], ["Co", "3k", 0.0488, 0.7662, 0.5], ["Co", "3k", 0.54, 0.1087, 0.5], ["P", "1e", "2/3", "1/3", 0], ["P", "3j", 0.0759, 0.6304, 0], ["P", "3k", 0.2629, 0.0412, 0.5]], "relaxed_in": "r²SCAN", "starting_structure": "a calculated one from the Materials Project"}, "ground_state": {"method": "r²SCAN", "program": "our DFT code", "energy_above_hull_meV_per_atom": 1}, "notes_on_the_results": {"notes": ["By their coarse meshes of k-points, the list's energies can be several meV off.", "This is the lowest state found from 14 collinear starts. The list's distances and energies, per magnetic atom, are from rougher runs with fewer k-points, on the structure relaxed from parallel spins. With the two compared states relaxed and with the full k-points, the best other state (spins opposed in half of the Co1–Co3 pairs at 2.61 Å, none of Co4–Co4 at 3.01 Å, none at 3.58 Å and 2/3 of Co1–Co1 at 3.95 Å) lies 12.0 meV per magnetic atom higher. The list leaves out further states, from +65 up. The atoms that count as magnetic here are half of the Co."]}}